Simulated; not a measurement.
{"formula": "BaCrF7", "space_group": "P2_1/c", "property": "Bader charges", "method": {"name": "r²SCAN+U (U = 1 eV on Cr), with Bader's analysis of the density", "program": "our DFT code", "known_error": "In our tests on over 100 crystals, our DFT code's and VASP's mean charges of an element differed by 0.01 e in the median, and by about 0.3 e at most, in perchlorates, where our DFT code's match a calculation with all the electrons."}, "notes": ["Sites are numbered by element in the order of the structure's list, and are given only where an element's atoms differ by 0.05 e or more.", "A Bader charge is not an oxidation state: in a salt it's usually smaller, and in an alloy it also counts how the atoms share the space.", "Our own script averages the atoms' charges, and gives any maximum of the density on a bond between two like atoms of a non-metal or metalloid to those atoms.", "The remaining notes are on the crystal's structure and ground state.", "r²SCAN+U can choose the wrong magnetic order, or give one to a crystal that really has none."], "caution": "Some of these results are doubtful; see the notes after them.", "structure": {"cell": {"a": 5.332, "b": 9.785, "c": 9.811, "beta": 93.68}, "sites": [["Ba", "4e", 0.2463, 0.2091, 0.0022], ["Cr", "4e", 0.317, 0.6052, 0.1922], ["F", "4e", 0.044, 0.6877, 0.2488], ["F", "4e", 0.0979, 0.5329, 0.5816], ["F", "4e", 0.1558, 0.0458, 0.6392], ["F", "4e", 0.2459, 0.6893, 0.0277], ["F", "4e", 0.396, 0.5347, 0.3599], ["F", "4e", 0.4035, 0.0431, 0.3723], ["F", "4e", 0.5053, 0.7444, 0.7456]], "relaxed_in": "r²SCAN+U (U = 1 eV on Cr)", "starting_structure": "a calculated one from the Materials Project"}, "values": {"mean_charges_e": null}, "ground_state": {"method": "r²SCAN+U", "program": "our DFT code", "energy_above_hull_meV_per_atom": 16, "magnetic_order": "ferromagnetic", "kind_of_order_is_decided_in_this_method": false}, "notes_on_the_results": {"notes": ["A run for this analysis departs from the ground state's: the energy differs by over 25 meV per atom and a moment differs by 0.48 μB. So one of the two isn't converged, or they are in different states. For that reason its figures, which follow, don't count as the crystal's values.", "Bader charges, in e, as each element's mean: Ba +1.79, Cr +2.41 and F −0.60.", "Where an element's atoms differ, their charges by site are: F1 −0.61, F2 −0.45, F3 −0.60, F4 −0.66, F5 −0.64, F6 −0.57 and F7 −0.67.", "The atoms' regions have mean volumes, in Å³, of: Ba 23.3, Cr 6.0 and F 14.0.", "The remaining notes are on the crystal's structure and ground state.", "The magnetic order is undecided, since the lowest states are too close to rank with confidence.", "The ground state's Fermi level lies less than 0.1 eV above a gap of about 0.3 eV, with 2 electrons between them for every 36 atoms, and less than 0.1 eV below a gap of about 0.6 eV, with 2 holes between them for every 36 atoms.", "The crystal comes out as a metal with its U, which suits insulators: a U favours moments, and an order of charges or orbitals that would open a gap can be missed."]}, "run_times": {"this_property": ["Our DFT code, r²SCAN+U single point with Bader charges (36 atoms, 200 k-points, spin-polarised): 5.0 min on 16 vCPUs (AMD EPYC)."]}}